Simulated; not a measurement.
{"formula": "BaV8O21", "space_group": "P-1", "property": "point defect", "of": {"defect": "Cl on O's site", "site": ["O", "2i", 0.0319, 0.8154, 0.4455]}, "method": {"name": "HSE06 supercell at one k-point, with the atoms held where r²SCAN left them after a search in PBEsol, and corrected for its size", "program": "VASP 6.6.1, with our DFT code for the band gap and the permittivities, and pydefect 0.10.1 for the correction"}, "notes": ["But for a few atoms, the crystal's cell is nearly 2 copies of a smaller one. The smaller cell's bands and phonon branches are folded into this one's zone, so a gap may be direct, or a state or mode lie at Γ, only by that folding.", "Only the nearest neighbours are listed, so longer bonds may be left out.", "In such a compound of V, HSE06's gap may be too wide as well as too narrow, and the levels' depths err with it.", "The remaining notes are on the crystal's structure and ground state.", "The gap in r²SCAN is typically 20 to 30% too narrow, by our tests."], "caution": "Some of these results are doubtful; see the notes after them.", "values": {"host_band_gap_eV": 2.41, "stable_charges": null, "transition_levels": [{"charges": "+1/0", "above_valence_band_eV": null, "below_conduction_band_eV": null}]}, "structure": {"cell": {"a": 7.108, "b": 7.745, "c": 14.863, "alpha": 89.04, "beta": 89.86, "gamma": 76.87}, "sites": [["Ba", "2i", 0.2364, 0.053, 0.689], ["V", "2i", 0.0445, 0.8197, 0.9249], ["V", "2i", 0.083, 0.6637, 0.5214], ["V", "2i", 0.0712, 0.6195, 0.7293], ["V", "2i", 0.1568, 0.3772, 0.9275], ["V", "2i", 0.3426, 0.625, 0.0725], ["V", "2i", 0.4306, 0.3813, 0.269], ["V", "2i", 0.4117, 0.3397, 0.4762], ["V", "2i", 0.4553, 0.1803, 0.0753], ["O", "1a", 0, 0, 0], ["O", "1d", 0.5, 0, 0], ["O", "2i", 0.0249, 0.9098, 0.8264], ["O", "2i", 0.0319, 0.8154, 0.4455], ["O", "2i", 0.0639, 0.7698, 0.6242], ["O", "2i", 0.0959, 0.6111, 0.0335], ["O", "2i", 0.1071, 0.5716, 0.8587], ["O", "2i", 0.1423, 0.4236, 0.4667], ["O", "2i", 0.1325, 0.4251, 0.6878], ["O", "2i", 0.1727, 0.3335, 0.2611], ["O", "2i", 0.1913, 0.2344, 0.0492], ["O", "2i", 0.1931, 0.2236, 0.8555], ["O", "2i", 0.303, 0.7777, 0.1427], ["O", "2i", 0.3086, 0.765, 0.9514], ["O", "2i", 0.321, 0.6861, 0.7428], ["O", "2i", 0.3526, 0.5862, 0.523], ["O", "2i", 0.3907, 0.5706, 0.3123], ["O", "2i", 0.3927, 0.4274, 0.1408], ["O", "2i", 0.4026, 0.3872, 0.9652], ["O", "2i", 0.4324, 0.191, 0.5536], ["O", "2i", 0.4489, 0.2289, 0.3752], ["O", "2i", 0.4837, 0.0892, 0.1734]], "relaxed_in": "r²SCAN", "starting_structure": "a calculated one from the Materials Project"}, "ground_state": {"method": "r²SCAN", "program": "our DFT code", "energy_above_hull_meV_per_atom": 9, "magnetic_order": "none"}, "notes_on_the_results": {"notes": ["Charges from +1 to −1 were calculated, in a supercell of 120 atoms whose images lie 9.2 Å apart. There, at one mean-value k-point, away from Γ, VASP relaxed twelve defect structures with PBEsol, and then, with r²SCAN, the best at each charge that the defect held. A relaxation stops, often at its first step in the second functional, once it is predicted to gain under 4 meV more in the first or 8 meV in the second, and that gain is counted. One that runs out of steps may have up to 50 meV left. The size correction (after Kumagai and Oba) uses a static permittivity of 13 to 31 by axis. Of three sites it is on the one that is lowest at a charge of +1, by 0.71 and 1.52 eV in PBEsol. Its other charges were started only there, and on another site its levels may differ. Of the 22 sites that O has, only three were calculated.", "VASP then ran HSE06 on two of the defect's structures and on the perfect cell, with the atoms held. Those are the states that were stable in r²SCAN or might become so, and the hybrid hasn't tested any other charge. The valence-band top is the perfect cell's highest level, moved by r²SCAN's step from its k-point to the true top, and the gap of 2.4 eV is HSE06's by our DFT code.", "The study in r²SCAN has these doubts. An electron traps itself beside it by 0.22 eV, and in the perfect crystal by perhaps 0.18 eV, so the defect hardly binds it, and the energy and levels at a charge of 0 aren't counted. The hybrid ran only on its structures, so a level beside a charge of 0 isn't settled here either.", "As the Fermi level rises through the gap, the defect's charge seems to go from +1 to 0. (+1/0) isn't settled, and came out 1.78 eV above the valence-band top and 0.63 eV below the conduction-band bottom. No negative state was found to be stable in the gap (but no starting structure put a second electron into the first one's distortion).", "Counting from the valence-band top, the study from r²SCAN's energies, in the same gap, has (+1/0) at 2.19 eV. That study's energy at a charge of 0 isn't plain r²SCAN's, whose self-interaction tends to spread a carrier. The trapped electron's energy is taken from its orbital, as calculated in the same structure without that carrier. Not all of that study's levels are settled.", "At a charge of +1, it has 1 V at 2.15 Å, where O had 1 V at 1.60 Å, and lies 0.6 Å off the site. At a charge of 0, with one unpaired electron and 83% of the atoms' spin on one V, it has 1 V at 2.18 Å and 1 Ba at 3.11 Å, where O had 1 V at 1.60 Å and 1 Ba at 2.78 Å, and lies 0.6 Å off the site.", "At a charge of 0, HSE06 leaves a force of 1.0 eV/Å, net of any in the perfect cell, on an atom, so that state might gain up to some tenths of an eV by relaxing.", "At a charge of −1 the extra electrons spread widely from each of the search's usual starting structures that settled in PBEsol, whose conduction band lies too low. So three distorted starting structures were relaxed again at a k-point where that band lies 0.27 eV higher. None gave a settled structure with those electrons localised in the gap. A DX centre isn't ruled out."], "on_the_method": {"known_error": "Twenty donors' levels were 0.13 eV from measured ones on average, but the eight deeper than 0.1 eV were 0.3 off and the worst 1.2."}}, "run_times": {"this_property": ["Our DFT code, r²SCAN single point (60 atoms, 18 k-points): 47 s on 4 vCPUs (Intel Xeon 6975P-C).", "Our DFT code, HSE06 single point (60 atoms, 12 k-points): 5.7 min on 32 vCPUs (Intel Xeon).", "Our DFT code, r²SCAN single point with band energies (60 atoms, 24 k-points, bands at 4 k-points): 18 s on 16 vCPUs (AMD EPYC).", "Our DFT code, r²SCAN DFPT Γ-point phonons, permittivity and Born charges with their ground state (60 atoms, 32 k-points, further k-points of its own for the field's response): 32 min on 16 vCPUs (AMD EPYC).", "pydefect, finite-size charge corrections, 14 runs: 2 to 5 s each on 4 vCPUs, summing to 40 s.", "Its runs, timed or not, include those on the perfect crystal, and the semilocal search for the defect's structures."]}}